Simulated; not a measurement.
{"formula": "V4SiSe4", "space_group": "Pbam", "property": "band gap", "method": {"name": "HSE06, without phonons or spin–orbit coupling", "program": "dft", "known_error": "In our tests HSE06 closed several narrow gaps, of up to 0.3 eV, and an optical one of 0.75 eV. A zero can also be false where the real crystal has a lower symmetry."}, "notes": ["The calculation keeps the crystal's symmetry, so it could miss a gap that needs orbitals or charges to order, or atoms to pair."], "caution": "The crystal's structure or ground state is in some doubt; see the notes after the results.", "structure": {"cell": {"a": 9.586, "b": 16.721, "c": 4.43}, "sites": [["V", "4g", 0.0683, 0.1233, 0], ["V", "4g", 0.2161, 0.9616, 0], ["V", "4h", 0.1044, 0.8854, 0.5], ["V", "4h", 0.2006, 0.0602, 0.5], ["Si", "4e", 0, 0, 0.25], ["Se", "4g", 0.1743, 0.5971, 0], ["Se", "4g", 0.1681, 0.8152, 0], ["Se", "4h", 0.1083, 0.2001, 0.5], ["Se", "4h", 0.1516, 0.4367, 0.5]], "relaxed_in": "r²SCAN+rVV10", "starting_structure": "a guess, made by putting other elements into a known structure and scaling its cell"}, "values": {"band_gap_eV": 0.0}, "ground_state": {"method": "r²SCAN+rVV10", "program": "dft", "energy_above_hull_meV_per_atom": 144, "band_gap_eV": 0.0, "magnetic_order": "none"}, "notes_on_the_results": {"notes": ["The bands touch, cross or nearly do, so any gap is under 0.05 eV.", "The band edges aren't followed once the gap has closed, so how far the bands overlap or have crossed is unknown.", "The remaining notes are on the crystal's structure and ground state.", "The ground state's bands, in r²SCAN+rVV10, touch or overlap only slightly, and that functional can close a real gap."]}, "run_times": {"this_property": ["HSE06 single point with band energies, 2 runs (36 atoms, 20 k-points): 2.3 min (bands at 11 k-points) and 2.8 min (bands at 6 k-points) on 32 vCPUs (Intel Xeon).", "HSE06 single point (36 atoms, 20 k-points): 1.9 min on 32 vCPUs (Intel Xeon).", "Together these used 3.7 vCPU-hours."]}}